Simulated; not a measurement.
{"formula": "Sn3O4", "space_group": "P2_1/c", "property": "Raman spectrum", "method": {"name": "harmonic modes at Γ, from force constants by displacements in r²SCAN+rVV10, and Born charges and Raman tensors by perturbation theory in r²SCAN, with Placzek's formula for a powder's areas at 532 nm and 300 K, off resonance", "program": "The DFT code, with our own scripts for the modes, their symmetries and their areas", "known_error": "In our tests on 40 insulators, half of 110 measured Raman lines were met within 1.4%, and nine in ten within 7%; the line of largest area was the one that is measured strongest in 8 of 10 crystals (whose spectra we took from memory), and no efficiency was set against a measured one."}, "notes": ["Strongest means of largest area. Widths aren't calculated, and a narrow line may stand taller.", "Only a few kinds of bond are examined in naming a mode's motion, so it may also stretch others.", "The values leave out spin–orbit coupling.", "The remaining notes are on the crystal's structure and ground state.", "The gap in r²SCAN+rVV10 is typically 20 to 30% too narrow, by our tests."], "caution": "Some of these results are doubtful; see the notes after them.", "values": {"lines_allowed_by_symmetry": 18, "strongest_line_cm-1": 172, "strongest_line_percent_of_area": 42, "strongest_line_efficiency_1e-9_per_cm_per_sr": 1700, "total_efficiency_1e-9_per_cm_per_sr": 4200, "lines": [{"frequency_cm-1": 77, "symmetry": "Ag", "area_percent_of_strongest": 13, "kinetic_energy_and_motion": "Sn 94%"}, {"frequency_cm-1": 93, "symmetry": "Bg", "area_percent_of_strongest": 27, "kinetic_energy_and_motion": "Sn 95%"}, {"frequency_cm-1": 104, "symmetry": "Ag", "area_percent_of_strongest": 2, "kinetic_energy_and_motion": "O 99%"}, {"frequency_cm-1": 132, "symmetry": "Bg", "area_percent_of_strongest": 3, "kinetic_energy_and_motion": "Sn 87%"}, {"frequency_cm-1": 139, "symmetry": "Ag", "area_percent_of_strongest": 38, "kinetic_energy_and_motion": "Sn 94%"}, {"frequency_cm-1": 170, "symmetry": "Bg", "area_percent_of_strongest": 37, "kinetic_energy_and_motion": "Sn 96%"}, {"frequency_cm-1": 172, "symmetry": "Ag", "area_percent_of_strongest": 100, "kinetic_energy_and_motion": "Sn 94%"}, {"frequency_cm-1": 233, "symmetry": "Ag", "area_percent_of_strongest": 4, "kinetic_energy_and_motion": "O 97%"}, {"frequency_cm-1": 241, "symmetry": "Bg", "area_percent_of_strongest": 3, "kinetic_energy_and_motion": "O 88%"}, {"frequency_cm-1": 331, "symmetry": "Bg", "area_percent_of_strongest": "<1", "kinetic_energy_and_motion": "O 99%"}, {"frequency_cm-1": 439, "symmetry": "Ag", "area_percent_of_strongest": 2, "kinetic_energy_and_motion": "O 96%; stretches Sn–O"}, {"frequency_cm-1": 450, "symmetry": "Bg", "area_percent_of_strongest": "<1", "kinetic_energy_and_motion": "O 98%; stretches Sn–O"}, {"frequency_cm-1": 475, "symmetry": "Bg", "area_percent_of_strongest": 5, "kinetic_energy_and_motion": "O 97%; stretches Sn–O"}, {"frequency_cm-1": 487, "symmetry": "Ag", "area_percent_of_strongest": "<1", "kinetic_energy_and_motion": "O 97%; stretches Sn–O"}, {"frequency_cm-1": 581, "symmetry": "Bg", "area_percent_of_strongest": 2, "kinetic_energy_and_motion": "O 97%; stretches Sn–O"}, {"frequency_cm-1": 595, "symmetry": "Ag", "area_percent_of_strongest": 1, "kinetic_energy_and_motion": "O 98%; stretches Sn–O"}, {"frequency_cm-1": 628, "symmetry": "Ag", "area_percent_of_strongest": 3, "kinetic_energy_and_motion": "O 96%; stretches Sn–O"}, {"frequency_cm-1": 722, "symmetry": "Bg", "area_percent_of_strongest": "<1", "kinetic_energy_and_motion": "O 99%; stretches Sn–O"}], "optical_modes_by_where_symmetry_allows_them": {"Raman": "9Ag + 9Bg", "infrared": "11Au + 10Bu"}, "mean_electronic_permittivity": 5.61}, "structure": {"cell": {"a": 8.142, "b": 4.843, "c": 5.751, "beta": 94.85}, "sites": [["Sn", "2a", 0, 0, 0], ["Sn", "4e", 0.3263, 0.0018, 0.7091], ["O", "4e", 0.0965, 0.1975, 0.7245], ["O", "4e", 0.2313, 0.6802, 0.5028]], "relaxed_in": "r²SCAN+rVV10", "starting_structure": "a calculated one from the Materials Cloud three-dimensional crystals database, as copied in the data set Massive Atomic Diversity"}, "ground_state": {"method": "r²SCAN+rVV10", "program": "dft", "energy_above_hull_meV_per_atom": 25, "magnetic_order": "none"}, "notes_on_the_results": {"notes": ["In the vibration at 172 cm⁻¹, with the largest move of an atom taken as 0.1 Å, the first-order changes of length include +0.01 to +0.06 Å for Sn–O (2.06 to 2.11 Å long, and changing most at 2.07).", "With a least direct gap of only 2.36 eV in r²SCAN+rVV10, the Raman strengths are rough, and in our test a gap of 1.2 eV gave ZnO the wrong strongest line. They grow fast as a gap narrows, so any error in the gap shows in them, and a laser of 2.33 eV that is near the real gap, or above it, gives other strengths, by resonance.", "A separate calculation of its harmonic spectrum, by frozen waves, found no imaginary mode at its own wavevectors."]}, "run_times": {"this_property": ["r²SCAN+rVV10 finite-difference Γ-point phonons with their ground state (14 atoms, 72 k-points): 96 s on 16 vCPUs (AMD EPYC).", "r²SCAN DFPT permittivity and Born charges with their ground state (14 atoms, 72 k-points, further k-points of its own for the field's response): 20 s on 16 vCPUs (AMD EPYC).", "r²SCAN DFPT Raman tensors and χ⁽²⁾ with their ground state (14 atoms, 60 k-points, further k-points of its own for the field's response): 3.7 min on 16 vCPUs (AMD EPYC).", "Together these used 90 vCPU-minutes."]}}